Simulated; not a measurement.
{"formula": "Ba2CaMoO6", "space_group": "Fm-3m", "property": "phonon spectrum", "method": {"name": "harmonic phonons by finite displacements in r²SCAN", "program": "Our DFT code for the forces and phonopy 4.13 for the interpolation, with our own scripts for the force constants and sums", "known_error": "In our tests of r²SCAN, 11 of 136 crystals with a measured structure had an imaginary mode, and in 7 crystals whose lowest mode was at 20i to 73i cm⁻¹, VASP's lay within 9 cm⁻¹ of it."}, "notes": ["The force constants are from frozen waves at 6 distinct wavevectors, on a superlattice that is at least 16 Å across.", "The LO–TO splitting is from Born charges and ε∞ found by perturbation theory in our DFT code with r²SCAN.", "The zone's boundary is listed only where a wave doubles the cell.", "The dispersion's lines are in the reciprocal axes of the conventional cell, and run from Γ up to the wave that doubles the primitive cell. A point with * is interpolated, which is least sure for the lowest branches, and can make a real mode imaginary. At ζ = 0 the longitudinal modes have their shift for that direction.", "A negative frequency is an imaginary one.", "The remaining notes are on the crystal's structure and ground state.", "The gap in r²SCAN is typically 20 to 30% too narrow, by our tests."], "caution": "Some of these results are doubtful; see the notes after them.", "structure": {"cell": {"a": 8.391}, "sites": [["Ba", "8c", 0.25, 0.25, 0.25], ["Ca", "4a", 0, 0, 0], ["Mo", "4b", 0.5, 0.5, 0.5], ["O", "24e", 0.2712, 0, 0]], "relaxed_in": "r²SCAN", "starting_structure": "a measured one from the Crystallography Open Database"}, "values": {"has_imaginary_modes": true, "most_imaginary_frequency_cm-1": -77, "most_imaginary_at": "Γ", "highest_frequency_cm-1": 811, "optical_frequencies_at_gamma_cm-1": [-77, -77, -77, 94, 94, 94, 95, 95, 95, 172, 172, 172, 249, 249, 249, 338, 338, 338, 403, 403, 403, 556, 556, 577, 577, 577, 811], "frequencies_at_zone_boundary_cm-1": {"X": [-23, 67, 67, 70, 70, 70, 110, 110, 128, 146, 165, 165, 194, 194, 216, 248, 248, 255, 372, 372, 373, 373, 434, 435, 561, 567, 567, 594, 692, 800], "L": [69, 69, 70, 77, 77, 77, 99, 103, 103, 126, 126, 146, 185, 227, 227, 274, 274, 281, 326, 326, 387, 387, 408, 434, 556, 556, 576, 576, 744, 804]}, "dispersion_cm-1": {"(ζ, 0, 0)": {"ζ = 0": [-77, -77, -77, 0, 0, 0, 94, 94, 94, 95, 95, 141, 172, 172, 172, 249, 249, 322, 338, 338, 401, 403, 403, 403, 556, 556, 577, 577, 730, 811], "ζ = 1/2": [-56, 51, 51, 78, 78, 83, 87, 87, 98, 106, 106, 179, 192, 192, 196, 251, 251, 270, 349, 349, 393, 393, 417, 419, 559, 569, 572, 572, 721, 807], "ζ = 1": [-23, 67, 67, 70, 70, 70, 110, 110, 128, 146, 165, 165, 194, 194, 216, 248, 248, 255, 372, 372, 373, 373, 434, 435, 561, 567, 567, 594, 692, 800]}, "(ζ, ζ, 0)": {"ζ = 0": [-77, -77, -77, 0, 0, 0, 94, 94, 94, 95, 95, 141, 172, 172, 172, 249, 249, 322, 338, 338, 401, 403, 403, 403, 556, 556, 577, 577, 730, 811], "ζ = 1/2": [63, 64, 70, 77, 80, 82, 95, 101, 107, 125, 127, 174, 174, 208, 224, 255, 273, 282, 325, 355, 375, 389, 425, 425, 556, 567, 575, 577, 730, 804], "ζ = 1": [-23, 67, 67, 70, 70, 70, 110, 110, 128, 146, 165, 165, 194, 194, 216, 248, 248, 255, 372, 372, 373, 373, 434, 435, 561, 567, 567, 594, 692, 800]}, "(ζ, ζ, ζ)": {"ζ = 0": [-77, -77, -77, 0, 0, 0, 94, 94, 94, 95, 95, 141, 172, 172, 172, 249, 249, 322, 338, 338, 401, 403, 403, 403, 556, 556, 577, 577, 730, 811], "ζ = 1/4*": [-29, 41, 41, 54, 54, 76, 87, 87, 91, 113, 113, 149, 163, 201, 201, 263, 263, 305, 329, 329, 396, 396, 403, 421, 560, 560, 573, 573, 734, 808], "ζ = 1/2": [69, 69, 70, 77, 77, 77, 99, 103, 103, 126, 126, 146, 185, 227, 227, 274, 274, 281, 326, 326, 387, 387, 408, 434, 556, 556, 576, 576, 744, 804]}}, "density_of_states": {"bin_width_cm-1": 50, "percent_of_modes": [2, 21, 13, 8, 6, 10, 4, 9, 7, 0, 0, 13, 0, 0, 3, 0, 3], "percent_imaginary": 1.0}, "mean_frequency_cm-1": null, "zero_point_energy_meV_per_atom": null, "vibrational_entropy_J_per_K_mol_atoms": null, "isochoric_heat_capacity_J_per_K_mol_atoms": null}, "measured": ["The measured highest Raman-active phonon that isn't an LO mode is 802 cm⁻¹, by Raman scattering (Liegeois-Duyckaerts and Tarte, Spectrochimica Acta Part A, 1974).", "A measured frequency includes anharmonicity, which a harmonic one leaves out, and a mode that the measurement doesn't see can lie higher."], "ground_state": {"method": "r²SCAN", "program": "our DFT code", "energy_above_hull_meV_per_atom": 0, "magnetic_order": "none"}, "notes_on_the_results": {"notes": ["There are imaginary modes at 3 of the 6 wavevectors that were calculated. The lowest calculated mode is 77i cm⁻¹ at Γ. It has 100% of its kinetic energy on O. O moves furthest. So the crystal would distort at 0 K, unless zero-point motion prevents it. Heat can make such a structure stable, which harmonic phonons can't show.", "The optical frequencies at Γ are without the shift of the longitudinal modes, which takes none above the highest.", "The sums over the modes don't count as values, since they need every mode to be real. With every imaginary mode, which is 1.0% of all, taken as a real one of the same size, the sums over the zone give a mean frequency of 288 cm⁻¹, a zero-point energy of 53.6 meV per atom, and at 298 K an entropy of 27.0 and a heat capacity of 20.5 J/(K·mol of atoms). The lowest gap in the spectrum runs from 227 to 248 cm⁻¹."]}, "run_times": {"this_property": ["Our DFT code, r²SCAN single point, 5 runs (10 atoms, 128 k-points): 6 to 17 s each on 4 vCPUs (AMD EPYC), summing to 72 s.", "Our DFT code, r²SCAN single point, 20 runs: from 12 s (20 atoms, 64 k-points) to 27 s (40 atoms, 32 k-points) on 16 vCPUs (AMD EPYC), summing to 6.4 min.", "Our DFT code, r²SCAN DFPT permittivity and Born charges with their ground state (10 atoms, 5×5×5 k-mesh, further k-points of its own for the field's response): 12 s on 4 vCPUs (AMD EPYC).", "phonopy, phonon spectrum and thermal properties from given force constants (10 atoms): 2 s on 4 vCPUs (Intel Xeon).", "phonopy, phonon density of states from given force constants (10 atoms): 2 s on 4 vCPUs (Intel Xeon).", "phonopy, phonon dispersion from given force constants (10 atoms): 2 s on 4 vCPUs (Intel Xeon).", "Together these used 1.8 vCPU-hours."]}}